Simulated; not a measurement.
{"formula": "C24H18Cu2I2N4O3", "space_group": "C2", "property": "refractive index and optical absorption", "method": {"name": "r²SCAN+rVV10 by independent particles, moved to HSE06's gap, without excitons, local fields, phonons or spin–orbit coupling", "program": "dft", "known_error": "In our tests on 54 crystals with direct gaps over 1.2 eV, it missed the refractive index measured below the gap by 3% on average, while Abbe numbers were about a quarter too high, and absorption near the edge was often only half the measured."}, "notes": ["Local fields would lower the index and the absorption most for light polarised perpendicular to its layers. In our tests on four layered semiconductors, that index less the one within the layers was 0.2 to 0.6 too high, so a large birefringence may be half the real one, and a small one many times too small or of the wrong sign. If p, d or f levels of I form a band edge, spin–orbit coupling mixes them, which can brighten a weak or forbidden transition, though not one that parity forbids, and can shrink the spread between polarisations.", "The onsets share the error of HSE06's gap. In our tests on 80 compounds of Cu or Ag, HSE06 missed the measured gap by 0.35 eV on average, and was usually too narrow.", "Coordinates of k are in the reciprocal axes of the conventional cell.", "The remaining notes are on the crystal's structure and ground state.", "r²SCAN binds monovalent Cu in halides too weakly against divalent Cu and the metal, by 0.3 to 0.5 eV for each Cu atom in our tests against measurement. So it makes the real CuCl, CuBr and CuI unstable, and halides with less Cu too stable.", "r²SCAN+rVV10 puts Cu's and Ag's filled d levels too high, so such a compound's gap is typically 0.6 to 1.1 eV too narrow, and can close."], "caution": "Some of these results are doubtful; see the notes after them.", "values": {"refractive_index_at_long_wavelengths": 1.98, "electronic_permittivity": 3.92, "refractive_index_at_589_nm": 2.11, "refractive_index_at_589_nm_by_polarisation": {"along b": 1.9, "at 38° from a": 2.06, "at 29° from c": 2.34}, "birefringence_at_long_wavelengths": 0.304, "birefringence_at_589_nm": 0.438, "abbe_number": null, "onset_of_direct_absorption_at_1_per_μm_eV": 2.45, "onset_above_band_gap_eV": 0.07, "onset_of_direct_absorption_at_10_per_μm_eV": 3.05, "direct_absorption_at_589_nm_per_μm": 0, "efficiency_of_an_ideal_solar_cell_0.5_μm_thick_by_direct_absorption_percent": 11.2}, "structure": {"cell": {"a": 31.136, "b": 4.059, "c": 8.848, "beta": 98.56}, "sites": [["N", "4c", 0.1059, 0, 0.6187], ["N", "4c", 0.1987, 0.5631, 0.237], ["H", "4c", 0.0077, 0.6583, 0.2894], ["H", "4c", 0.0391, 0.4168, 0.5349], ["H", "4c", 0.0604, 0.1053, 0.0832], ["H", "4c", 0.0897, 0.5744, 0.2151], ["H", "4c", 0.1089, 0.8744, 0.9093], ["H", "4c", 0.1327, 0.8896, 0.6755], ["H", "4c", 0.1492, 0.3613, 0.0828], ["H", "4c", 0.1878, 1.0008, 0.5515], ["H", "4c", 0.2428, 0.7831, 0.4039], ["Cu", "4c", 0.2442, 0.4677, 0.1034], ["C", "4c", 0.0174, 0.4808, 0.7519], ["C", "4c", 0.0237, 0.394, 0.9051], ["C", "4c", 0.044, 0.3507, 0.6544], ["C", "4c", 0.0565, 0.176, 0.9636], ["C", "4c", 0.0774, 0.1353, 0.7117], ["C", "4c", 0.0835, 0.0491, 0.8665], ["C", "4c", 0.0976, 0.9514, 0.465], ["C", "4c", 0.1234, 0.621, 0.2609], ["C", "4c", 0.1338, 0.8024, 0.3951], ["C", "4c", 0.1564, 0.5032, 0.1873], ["C", "4c", 0.1776, 0.8554, 0.4497], ["C", "4c", 0.2086, 0.7339, 0.3674], ["O", "2a", 0, 0.5618, 0], ["O", "4c", 0.0636, 0.0256, 0.3835], ["I", "4c", 0.2013, 0.484, 0.8271]], "relaxed_in": "r²SCAN+rVV10", "starting_structure": "a measured one from the Crystallography Open Database"}, "ground_state": {"method": "r²SCAN+rVV10", "program": "dft", "energy_above_hull_meV_per_atom": 227, "magnetic_order": "none"}, "notes_on_the_results": {"notes": ["Every transition is moved up by 0.93 eV, which makes the least direct gap 2.38 eV, as in HSE06. That is also its band gap.", "The transition across r²SCAN+rVV10's least direct gap, at the zone-boundary point k = (1, 0, 0), is weak: its Kane energy 2|p|²/m is 0.04 eV, as a mean over polarisations. The first transition at that point whose mean Kane energy is 1 eV or more lies 1.81 eV higher.", "Some polarisation reaches 1 per μm at 2.39 eV, and at 2.70 eV all of them do, a spread of 0.32 eV. The first polarisation lies at 37° from c and the last at 47° from c, 84° apart. In between, the strongest absorption falls back to 0.91 per μm, at 2.63 eV.", "Up to 9 eV, the mean ε₂, smoothed, has 6 peaks, of which the lowest in energy and the most prominent are 3.3 at 3.2 eV, 5.9 at 6.3 eV, 2.9 at 7.4 eV and 2.8 at 8.6 eV.", "The mean index rises by 0.1368 from 656 to 486 nm, for an Abbe number of 8.1, which doesn't count, since the crystal absorbs at or near those wavelengths.", "Sunlight (AM1.5G) offers 7.8 mA/cm² above the band gap of 2.38 eV, of which a film 500 nm thick on a mirror, with no reflection at its front, absorbs 5.9. With only the radiative loss of a perfect absorber with that gap, a film's efficiency would be 11.2%.", "Spin–orbit coupling, which is left out, narrows the least direct gap by 0.08 eV, and may move the onsets by as much.", "The remaining notes are on the crystal's structure and ground state.", "Its volume ends 5% smaller than in the measured structure from which it began. The calculation leaves out thermal and zero-point expansion."]}, "run_times": {"this_property": ["HSE06 single point with band energies (53 atoms, 49 k-points, bands at 5 k-points): 94 s on 32 vCPUs (AMD EPYC).", "r²SCAN+rVV10 single point with independent-particle optics, 2 runs (53 atoms, 49 k-points): 62 s (1 k-point for the optics, 64 empty bands) and 11 min (132 empty bands) on 16 vCPUs (AMD EPYC).", "Together these used 4.1 vCPU-hours."]}}